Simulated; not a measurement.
{"formula": "Sr12Ag5In", "space_group": "Immm", "property": "Bader charges", "method": {"name": "r²SCAN, with Bader's analysis of the density", "program": "our DFT code", "known_error": "In our tests on over 100 crystals, our DFT code's and VASP's mean charges of an element differed by 0.01 e in the median, and by about 0.3 e at most, in perchlorates, where our DFT code's match a calculation with all the electrons."}, "notes": ["Sites are numbered by element in the order of the structure's list, and are given only where an element's atoms differ by 0.05 e or more.", "A Bader charge is not an oxidation state: in a salt it's usually smaller, and in an alloy it also counts how the atoms share the space.", "Our own script averages the atoms' charges, and gives any maximum of the density on a bond between two like atoms of a non-metal or metalloid to those atoms.", "Electrons between the atoms, as in an electride, count as an atom's unless the density has a maximum there."], "structure": {"cell": {"a": 10.535, "b": 11.034, "c": 11.807}, "sites": [["Sr", "8l", 0, 0.1865, 0.2446], ["Sr", "8m", 0.3066, 0, 0.336], ["Sr", "8n", 0.2807, 0.1782, 0], ["Ag", "2a", 0, 0, 0], ["Ag", "4g", 0, 0.3298, 0], ["Ag", "4j", 0.5, 0, 0.1212], ["In", "2c", 0.5, 0.5, 0]], "relaxed_in": "r²SCAN", "starting_structure": "a calculated one from the Alexandria database"}, "values": {"mean_charges_e": {"Sr": 0.97, "Ag": -1.76, "In": -2.82}, "charges_of_unlike_sites_e": {"Sr1": 0.72, "Sr2": 1.08, "Sr3": 1.11}, "mean_basin_volumes_Å3": {"Sr": 30.5, "Ag": 48.9, "In": 76.4}}, "ground_state": {"method": "r²SCAN", "program": "our DFT code", "energy_above_hull_meV_per_atom": 27, "magnetic_order": "none"}, "run_times": {"this_property": ["Our DFT code, r²SCAN single point with Bader charges (18 atoms, 5×5×5 k-mesh): 37 s on 16 vCPUs (Intel Xeon)."]}}